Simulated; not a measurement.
{"formula": "Ni2Cu13", "space_group": "P-1", "property": "plasma frequency and Fermi velocity", "method": {"name": "r²SCAN", "program": "The DFT code and BoltzTraP2 26.3.1", "known_error": "In our tests on 28 metals, its plasma frequencies missed the measured ones by 13% in the median and were mostly too high, most of all in the magnets Fe and FeSn, at 1.7 and 2.6 times the measured."}, "notes": ["BoltzTraP2 interpolated the bands from 14491 irreducible k-points. The sums over the Fermi surface are at 300 K, without spin–orbit coupling. The plasma frequency is Drude's, unscreened. All electrons are taken to have one mean free path λ, which isn't calculated. Correlations that make electrons heavier are left out."], "structure": {"cell": {"a": 4.356, "b": 5.624, "c": 7.56, "alpha": 72.65, "beta": 73.14, "gamma": 82.44}, "sites": [["Ni", "2i", 0.1317, 0.803, 0.4672], ["Cu", "1a", 0, 0, 0], ["Cu", "2i", 0.0646, 0.402, 0.7305], ["Cu", "2i", 0.1998, 0.1983, 0.2021], ["Cu", "2i", 0.2663, 0.5997, 0.9333], ["Cu", "2i", 0.3318, 0.001, 0.6649], ["Cu", "2i", 0.4001, 0.4, 0.4015], ["Cu", "2i", 0.4663, 0.8, 0.1354]], "relaxed_in": "r²SCAN", "starting_structure": "a calculated one from the Alexandria database"}, "values": {"plasma_frequency_eV": 6.42, "rms_fermi_velocity_1e5_m_per_s": 6.86, "resistivity_times_mean_free_path_1e-16_ohm_m2": 8.62, "lowest_plasma_frequency_eV": 6.11, "highest_plasma_frequency_eV": 6.72, "resistivity_times_mean_free_path_along_best_axis_1e-16_ohm_m2": 8.17, "resistivity_times_mean_free_path_along_worst_axis_1e-16_ohm_m2": 9.12}, "ground_state": {"method": "r²SCAN", "program": "dft", "energy_above_hull_meV_per_atom": 12, "magnetic_order": "none"}, "notes_on_the_results": {"notes": ["The plasma frequency is 6.72 eV at 12° from a, 6.40 at 15° from [10−1] and 6.11 at 16° from the normal to the ac plane, with a root mean square of 6.42. On their own k-mesh, these sums have 0.38 states per eV and atom at the Fermi level.", "The resistivity times λ is 8.17 × 10⁻¹⁶ Ω m² at 15° from a, 8.62 at 13° from [1−1−1] and 9.12 at 21° from the normal to the ac plane, with a harmonic mean of 8.62."]}, "run_times": {"this_property": ["r²SCAN single point with band energies, 48 runs (15 atoms, 288 k-points): from 19 s (bands at 321 k-points) to 1.8 min (bands at 536 k-points) on 16 vCPUs, summing to 45 min.", "BoltzTraP2, band interpolation and Boltzmann transport, 3 runs (15 atoms, 7 bands): from 9 s (232 irreducible k-points) to 32 s (1,696 irreducible k-points) on 4 vCPUs (AMD EPYC), summing to 54 s.", "BoltzTraP2, band interpolation and Boltzmann transport, 2 runs (15 atoms, 8 bands): 66 s (5,102 irreducible k-points) and 8.7 min (14,491 irreducible k-points) on 32 vCPUs (Intel Xeon).", "Together these used 17 vCPU-hours."]}}